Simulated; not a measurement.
{"reaction": "Zr(NMe2)3(dmp) → Zr(NMe2)3 + dmp", "what": "Loss of dmp from tris(dimethylamido)(3-dimethylaminopropyl)zirconium as a radical, in the gas", "ligands": {"NMe2": "dimethylamido", "dmp": "3-dimethylaminopropyl"}, "about": "Each species is calculated as one uncharged molecule in vacuum, in its lowest form found, whatever its form in a real solid, liquid or vapour. Molecules are chosen to fill series, and some have never been made.", "series": ["Loss of dmp from M(NMe2)3(dmp) as a radical, in the gas", "Loss of X from Zr(NMe2)3X as a radical, in the gas"], "method": {"program": "The DFT code, in Gaussian basis sets, with all electrons and scalar relativity (X2C).", "structures": "Shapes, conformers and spins were searched with the learned potential OrbMol-v2. The lowest few of each spin were then relaxed in PBE0-D3(BJ), which also gave the harmonic vibrations. That used x2c-TZVPPall on C and H, and the energies' basis on other atoms.", "energies": "Single points on those structures, each with a search for lower electronic states, in x2c-TZVPPall (quadruple zeta from K on) with added diffuse functions, and with no counterpoise correction. Open shells are unrestricted, and so is a singlet where that lowers it. Each species has the spin that is lowest in ωB97M-V, which is the main method. ωB97M(2) is a double hybrid. Its second-order term can fail badly for a partly filled d shell, above all in the first row.", "CCSD(T)": "On restricted Hartree–Fock orbitals, in x2c-TZVPPall, plus MP2's change on going to x2c-QZVPPall with added diffuse functions. Hf to Hg instead have cc-pwCVTZ-PP and cc-pwCVQZ-PP, with core potentials. The valence is correlated, with any shells just under it, and the rest is frozen. It isn't extrapolated to a complete basis.", "thermal_terms": "An ideal gas at 1 bar, of rigid rotors with PBE0-D3(BJ)'s unscaled harmonic vibrations. The entropy of modes under about 100 cm⁻¹ is damped by Grimme's formula. Only one conformer counts, so entropies and free energies of floppy molecules are rough. All the methods share these terms, and the spin–orbit shift.", "charges_and_bond_orders": "Intrinsic charges and spin populations come from the DFT code's own form of intrinsic atomic orbitals, and bond orders are Wiberg–Mayer indices in similar orbitals.", "spin_orbit_coupling": "Its shift is that of self-consistent two-component PBE0, in a triple-zeta basis with spin–orbit core potentials on heavy atoms. A light degenerate radical has its first-order lowering instead, and a free F, Cl or Br atom has its hydride's shift plus that lowering (an atom's from the DFT code's built-in PBE atom)."}, "check_against_measurements": "This reaction counts as unchecked, as the check had too few cases like it. On 30 measured transition metals' bond enthalpies (nearly all to F, Cl or methyl, and none of them to Zr or Hf), ωB97M-V is off by a mean of 18 kJ/mol (4.8%), and passes the marks that were set beforehand.", "check_of_the_search": "Of 139 random reactions that were searched again, with 2.5 times the effort and other random starts, 0 of 263 species and 2 of 32 saddles came out over 4 kJ/mol lower. The largest fall in a barrier was 41 kJ/mol (13%). The reaction enthalpies moved by a mean of 0.1 kJ/mol (0.04%). That leaves out 1 whose repeat hadn't ended.", "products_less_reactants": {"enthalpy_at_298_K_kJ_per_mol": {"ωB97M-V": 346.6, "PBE0-D3(BJ)": 324.4, "r²SCAN-D4": 308.1, "ωB97M(2)": 345.3, "CCSD(T)": 345.4}, "agreement": "The 5 values agree on its sign. They span 38 kJ/mol, or 11% of ωB97M-V's.", "its_parts_kJ_per_mol": {"ωB97M-V electronic energy": 355.7, "spin–orbit shift": 0.0, "PBE0-D3(BJ) zero-point energy": -12.2, "heating to 298 K": 3.2}, "PBE0-D3(BJ)_entropy_at_298_K_J_per_mol_K": 228, "ωB97M-V_Gibbs_energy_at_1_bar_kJ_per_mol": {"298 K": 279, "500 K": 232, "700 K": 186}, "D3(BJ)_dispersion's_part_of_PBE0's_value_kJ_per_mol": 42.9}, "the_broken_bond_in_PBE0-D3(BJ)": {"ligand": "dmp", "binds": "by 2 of its 2 possible donor atoms", "distances_Å": {"Zr–C": 2.285, "Zr–N": 2.583}, "sum_of_those_bonds'_orders": 0.99, "ligand's_intrinsic_charge_e": -0.3, "ligand's_Bader_charge_e": -0.55, "electronic_energy_to_part_the_unrelaxed_fragments_kJ_per_mol": 423, "their_relaxation_afterwards_kJ_per_mol": {"the rest": -41, "the ligand": -48}}, "ceilings_on_the_rate": {"method": "A rough ceiling, as no path was searched: the equilibrium constant, times the rate at which the two products would rejoin if every collision of hard spheres 5 Å across did so, and at most kT/h. A barrier to rejoining, a change of spin or the need to line up makes the real rate lower, perhaps by powers of ten. It's the forward rate alone, in the high-pressure limit, so a small molecule at a reactor's pressure can be far slower, and a surface far faster. The rates aren't checked against measurements, and an error of 10 kJ/mol changes one 8-fold at 300 °C. The methods share their entropies, whose error can be tenfold too, and isn't in the spread.", "200 °C": {"log10_of_the_rate_per_s": {"ωB97M-V": -16.6, "PBE0-D3(BJ)": -14.1, "r²SCAN-D4": -12.4, "ωB97M(2)": -16.5, "CCSD(T)": -16.5}, "spread_across_methods_in_powers_of_ten": 4.2, "in_ωB97M-V": {"set_by": "the products' parting", "ΔH_kJ_per_mol": 345, "log10_of_the_prefactor_of_exp(−ΔH/RT)_per_s": 21.5}}, "300 °C": {"log10_of_the_rate_per_s": {"ωB97M-V": -10.0, "PBE0-D3(BJ)": -7.9, "r²SCAN-D4": -6.4, "ωB97M(2)": -9.8, "CCSD(T)": -9.8}, "spread_across_methods_in_powers_of_ten": 3.5, "in_ωB97M-V": {"set_by": "the products' parting", "ΔH_kJ_per_mol": 344, "log10_of_the_prefactor_of_exp(−ΔH/RT)_per_s": 21.4}}, "400 °C": {"log10_of_the_rate_per_s": {"ωB97M-V": -5.3, "PBE0-D3(BJ)": -3.6, "r²SCAN-D4": -2.3, "ωB97M(2)": -5.2, "CCSD(T)": -5.2}, "spread_across_methods_in_powers_of_ten": 3.0, "in_ωB97M-V": {"set_by": "the products' parting", "ΔH_kJ_per_mol": 343, "log10_of_the_prefactor_of_exp(−ΔH/RT)_per_s": 21.3}}}, "species": [{"species": "Zr(NMe2)3(dmp)", "name": "tris(dimethylamido)(3-dimethylaminopropyl)zirconium", "formula": "C11H30N4Zr", "spin": "singlet", "starts_relaxed": {"by the learned potential": 32, "by DFT, until clearly higher": 1}, "in_PBE0-D3(BJ)": {"bonds_to_the_centre": [{"ligand": "NMe2", "count": 2, "distances_Å": {"Zr–N": 2.069}, "bond_order": 0.91, "relaxed_force_constant_N_per_m": 258, "ligand's_intrinsic_charge_e": -0.36}, {"ligand": "NMe2", "count": 1, "distances_Å": {"Zr–N": 2.05}, "bond_order": 0.97, "relaxed_force_constant_N_per_m": 262, "ligand's_intrinsic_charge_e": -0.33}, {"ligand": "dmp", "count": 1, "binds": "by 2 of its 2 possible donor atoms", "distances_Å": {"Zr–C": 2.285, "Zr–N": 2.583}, "sum_of_those_bonds'_orders": 0.99, "ligand's_intrinsic_charge_e": -0.3}], "angles_degrees": {"C–Zr–N": [73, 93, 115, 121], "N–Zr–N": [88, 89, 98, 99, 120, 165]}, "centre's_charge_e": {"intrinsic": 1.34, "Bader": 2.35}, "dipole_moment_D": 3.16, "highest_filled_level_eV": -5.18, "orbital_gap_eV": 4.84, "zero_point_energy_kJ_per_mol": 1078.2, "entropy_at_298_K_J_per_mol_K": 668, "strongest_harmonic_infrared_bands_[cm⁻¹,km/mol]": [[981, 322], [2946, 515], [2955, 344], [2972, 260], [2994, 155]], "atoms_Å": "Zr 0.000 0.000 0.000; C 1.204 -2.127 -2.019; N 1.318 -1.382 -0.797; C 2.624 -1.543 -0.213; H 1.399 -3.200 -1.860; H 1.921 -1.788 -2.784; H 0.200 -2.035 -2.437; H 3.423 -1.160 -0.869; H 2.854 -2.601 -0.011; H 2.698 -1.008 0.738; C 0.982 0.144 2.996; N 0.202 -0.510 1.986; C -0.219 -1.825 2.388; H 0.407 0.330 3.919; H 1.861 -0.451 3.290; H 1.353 1.111 2.644; H -0.723 -2.342 1.564; H 0.631 -2.457 2.686; H -0.921 -1.799 3.236; C -1.763 -0.035 -2.376; N -1.685 -0.544 -1.033; C -2.761 -1.436 -0.713; H -0.897 0.602 -2.602; H -1.768 -0.842 -3.125; H -2.664 0.573 -2.548; H -2.789 -2.307 -1.385; H -2.662 -1.812 0.309; H -3.743 -0.944 -0.787; C 1.265 1.775 -0.684; C 0.685 3.165 -0.454; C -0.172 3.192 0.798; N -1.209 2.152 0.762; C -2.231 2.492 -0.222; C -1.848 2.023 2.066; H 2.138 1.628 -0.024; H 1.661 1.671 -1.699; H 1.451 3.943 -0.350; H 0.083 3.470 -1.314; H -0.635 4.178 0.959; H 0.458 2.988 1.669; H -2.696 3.460 0.017; H -1.801 2.552 -1.219; H -2.997 1.718 -0.231; H -2.573 1.208 2.039; H -2.370 2.949 2.346; H -1.104 1.791 2.824"}}, {"species": "Zr(NMe2)3", "name": "tris(dimethylamido)zirconium", "formula": "C6H18N3Zr", "spin": "doublet", "⟨S²⟩_in_ωB97M-V": 0.752, "starts_relaxed": {"by the learned potential": 32, "by DFT, until clearly higher": 1}, "in_PBE0-D3(BJ)": {"bonds_to_the_centre": [{"ligand": "NMe2", "count": 3, "distances_Å": {"Zr–N": 2.038}, "bond_order": 1.01, "relaxed_force_constant_N_per_m": 280, "ligand's_intrinsic_charge_e": -0.32}], "angles_degrees": {"N–Zr–N": [120]}, "centre's_charge_e": {"intrinsic": 0.97, "Bader": 1.82}, "centre's_intrinsic_spin_population": 1.06, "dipole_moment_D": 0.15, "highest_filled_level_eV": -3.89, "orbital_gap_eV": 3.01, "zero_point_energy_kJ_per_mol": 639.4, "entropy_at_298_K_J_per_mol_K": 526, "strongest_harmonic_infrared_bands_[cm⁻¹,km/mol]": [[549, 135], [982, 383], [1288, 153], [2968, 727], [3006, 228]], "atoms_Å": "Zr 0.000 0.000 0.000; C 1.768 2.464 -0.883; N 0.737 1.900 -0.054; C 0.171 2.877 0.843; H 2.158 1.722 -1.584; H 1.389 3.305 -1.481; H 2.613 2.841 -0.289; H 0.935 3.313 1.503; H -0.584 2.424 1.495; H -0.311 3.705 0.303; C -2.217 -1.719 1.071; N -1.838 -0.353 0.808; C -2.877 0.574 1.168; H -1.401 -2.409 0.830; H -3.095 -2.025 0.484; H -2.457 -1.877 2.132; H -3.108 0.536 2.243; H -2.591 1.600 0.924; H -3.810 0.362 0.627; C 2.380 -1.300 -1.291; N 0.989 -1.499 -0.965; C 0.509 -2.780 -1.409; H 2.557 -1.315 -2.376; H 3.017 -2.074 -0.840; H 2.740 -0.338 -0.911; H -0.555 -2.899 -1.192; H 0.632 -2.901 -2.495; H 1.046 -3.610 -0.926"}}, {"species": "dmp", "name": "3-dimethylaminopropyl radical", "formula": "C5H12N", "smiles": "[CH2]CCN(C)C", "spin": "doublet", "⟨S²⟩_in_ωB97M-V": 0.753}], "run_times": ["search over shapes, conformers and spins, with the learned potential OrbMol-v2, 3 runs (18 to 46 atoms): 28 to 821 s each on 4 vCPUs (AMD EPYC).", "PBE0-D3(BJ) relaxations and vibrations, in the DFT code, 2 runs (28 to 46 atoms): 262 to 1,012 s each on 16 vCPUs (AMD EPYC).", "single points in four functionals, with PBE0's charges and bond orders, in the DFT code, 2 runs (28 to 46 atoms): 202 to 452 s each on 16 vCPUs (AMD EPYC).", "PBE0-D3(BJ) relaxations and vibrations, in the DFT code (18 atoms): 72 s on 8 vCPUs (AMD EPYC).", "single points in four functionals, with PBE0's charges and bond orders, in the DFT code (18 atoms): 45 s on 8 vCPUs (AMD EPYC).", "PBE0 single points without and with spin–orbit coupling, in the DFT code (46 atoms): 63 s on 16 vCPUs (AMD EPYC).", "CCSD(T) in a triple-zeta basis, and MP2 in a quadruple-zeta one, in the DFT code, 2 runs (28 to 46 atoms): 113 to 264 s each on one H200.", "PBE0 single points without and with spin–orbit coupling, in the DFT code (28 atoms): 133 s on 8 vCPUs (AMD EPYC).", "PBE0 single points without and with spin–orbit coupling, in the DFT code (18 atoms): 68 s on 4 vCPUs (AMD EPYC).", "CCSD(T) in a triple-zeta basis, and MP2 in a quadruple-zeta one, in the DFT code (18 atoms): 506 s on 16 vCPUs (AMD EPYC).", "PBE0-D3(BJ) single points of the two unrelaxed fragments, in the DFT code (28 atoms): 26 s on 16 vCPUs (AMD EPYC)."]}